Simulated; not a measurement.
{"formula": "SmFeO3", "space_group": "Pnma", "property": "relaxed structure and ground state", "method": {"name": "vdW-DF2", "program": "VASP 6.6.1", "in_general": "The crystal is relaxed with density functional theory in VASP, a plane-wave PAW code, using vdW-DF2, a nonlocal van der Waals functional, with spin. DFT starts from a learned potential's guess (PET-MAD or PET-OMat) where that lies near the starting structure, and from the starting structure too where the guess goes far. A few collinear magnetic orders are tried wherever a moment survives, and the relaxation keeps the starting symmetry unless such an order lowers it. All this is at 0 K, for perfectly ordered crystals, without zero-point energy, spin–orbit coupling or a Hubbard U. VASP gives the energies, forces and stresses, and our own optimiser moves the atoms and the cell, with the stress corrected for the finite cutoff.", "caveats": ["Sm's empty 4f level may really lie below the conduction band, and narrow the gap.", "Holding 4f in the core can leave false steps in formation energy against La and Lu, which keep it in the valence. We haven't measured them in vdW-DF2. A frozen 4f shell overstates the lanthanides' contraction. In our r²SCAN tests against measured cells, insulators' volumes were typically 2% too large with Pr or Nd and 1 to 2% too small with Dy to Tm, against 0.5% too large with Y, La or Lu.", "This functional's exchange is a GGA's, which makes a magnetic insulator's gap far too narrow, or closes it. In our test rev-vdW-DF2 gave NiCl₂ 1.0 eV, where HSE06 gave 4.2.", "Our PAW files hold the 4f electrons of Sm in the core, as those of a trivalent ion, so its 4f moments and levels are left out unless a method treats that shell by name."]}, "notes": ["Sm is calculated as trivalent, with its 4f electrons held in the core, so their moment and levels are left out.", "This functional's exchange is a GGA's, which makes a magnetic insulator's gap far too narrow, or closes it. In our test rev-vdW-DF2 gave NiCl₂ 1.0 eV, where HSE06 gave 4.2."], "structure": {"cell": {"a": 5.813, "b": 7.854, "c": 5.494}, "sites": [["Sm", "4c", 0.0666, 0.25, 0.516], ["Fe", "4a", 0, 0, 0], ["O", "4c", 0.4669, 0.25, 0.3989], ["O", "8d", 0.1969, 0.5522, 0.3019]], "relaxed_in": "vdW-DF2", "starting_structure": "a measured one from the Crystallography Open Database", "before_relaxation": {"space_group": "Pnma", "cell": {"a": 5.592, "b": 7.706, "c": 5.398}, "sites": [["Sm", "4c", 0.0555, 0.25, 0.5147], ["Fe", "4a", 0, 0, 0], ["O", "4c", 0.474, 0.25, 0.408], ["O", "8d", 0.199, 0.545, 0.303]]}}, "values": {"volume_Å3_per_atom": 12.54, "density_g_per_cm3": 6.73, "formation_energy_eV_per_atom": -2.697, "band_gap_eV": 0.57, "least_direct_gap_eV": 0.57, "magnetic_order_without_4f_moments": "antiferromagnetic", "net_spin_moment_without_4f_moments_μB_per_formula_unit": 0.0, "largest_atomic_spin_moment_without_4f_moments_μB": 3.55}, "measured": ["Measured at an unlisted temperature: a = 5.592 Å, b = 7.706 Å and c = 5.398 Å (Sangaletti et al., Journal of the European Ceramic Society 21, 719, 2001; COD 1526441). The relaxed volume is 7.8% larger. In the measured cell, the relaxed fractional coordinates put every atom within 0.07 Å of its measured place."], "notes_on_the_results": {"notes": ["Relaxed SmFeO₃: space group Pnma, 20 atoms in the primitive cell, 12.54 Å³ per atom, 6.73 g/cm³", "Neighbours: Sm has 8 O at 2.35 to 2.76 Å [1 more O at 3.27 Å]. Fe has 6 O (2 at 2.05, 2 at 2.06 and 2 at 2.11 Å) [FeO₆ octahedron]. O1 has 2 Fe at 2.05 Å (147° apart) and 2 Sm at 2.35 and 2.41 Å. O2 has 2 Fe at 2.06 and 2.11 Å (147° apart) and 3 Sm (1 at 2.40, 1 at 2.60 and 1 at 2.76 Å). The shortest Sm–Fe distance is 3.20 Å, Sm–Sm 3.88 Å and Fe–Fe 3.93 Å.", "Formation energy: −2.697 eV per atom, from rhombohedral Sm (space group R-3m), ferromagnetic bcc Fe (space group Im-3m) and O₂ molecules.", "Holding 4f in the core can leave false steps in formation energy against La and Lu, which keep it in the valence. We haven't measured them in vdW-DF2. A frozen 4f shell overstates the lanthanides' contraction. In our r²SCAN tests against measured cells, insulators' volumes were typically 2% too large with Pr or Nd and 1 to 2% too small with Dy to Tm, against 0.5% too large with Y, La or Lu. Sm's empty 4f level may really lie below the conduction band, and narrow the gap.", "Magnetism: antiferromagnetic, with no net moment. Spins are opposed in all of the Fe–Fe pairs at 3.93 Å and in all at 4.00 Å. The spins form alternating (110) layers, 2.3 Å apart. The pairs that O bridges at over 140° are Fe–O–Fe at 3.93 Å (147°) and 4.00 Å (147°), all opposed. The moments within atomic spheres, whose radii are about 0.4 of each atom's shortest bond and so grow with it, are Fe ±3.55 μB. Sm's 4f moment is left out, since its 4f electrons are held in the core.", "This is the lowest state found from 35 collinear starts. On one structure close to the final one, rougher runs with fewer k-points give the states these energies in meV per Fe, by the share of Fe–Fe pairs that are opposed: this order (all at 3.93 Å and all at 4.00 Å), −211; none at 3.93 Å and all at 4.00 Å, −118; half at 3.93 Å and half at 4.00 Å, −69; none at 3.93 Å and half at 4.00 Å, −52; parallel, 0. With each relaxed and with the full k-points, this state lies 136 meV per Fe below parallel spins. The list leaves out further states, from −42 up. In the list, the states at −118, −69, −52 and 0 are metals.", "Band gap (vdW-DF2): 0.57 eV, direct, at the zone-boundary point k = (0, 0.5, 0.5). Here k is in the reciprocal axes of the conventional cell."]}, "run_times": {"this_calculation": ["VASP, vdW-DF2 single point, 46 runs: from 87 s (20 atoms, 54 k-points, spin-polarised, light settings) to 48 min (20 atoms, 64 k-points, spin-polarised, light settings) on 32 vCPUs, summing to 5.7 h.", "The learned potential PET-OMat, finite-difference Hessian to precondition DFT's relaxation, 7 runs: from 8 s to 15 s (both of those: 20 atoms) on 4 vCPUs, summing to 79 s.", "VASP, vdW-DF2 relaxation, 7 runs (spin-polarised): from 13 min (20 atoms, 54 k-points, 6 steps) to 1.7 h (40 atoms, 48 k-points, 7 steps) on 32 vCPUs, summing to 5.2 h.", "VASP, vdW-DF2 single point with band energies (20 atoms, 90 k-points, bands at 241 k-points, spin-polarised): 32 min on 32 vCPUs (AMD EPYC).", "Together these used 368 vCPU-hours."]}}